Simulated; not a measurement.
{"formula": "Y3Cu3Ga", "space_group": "C2/m", "property": "relaxed structure and formation energy", "method": {"name": "r²SCAN", "program": "dft", "known_error": "On alloys and other crystals with few anions or none in our tests, it missed measured formation enthalpies by 0.05 eV per atom and volumes by 1.5% on average. Its competing phases and elements may have used any of our builds. Put on one zero, their energies agreed within 0.13 meV per atom in nine of ten, but about one magnetic run in fifty ended in another state."}, "notes": ["A learned potential took the relaxation's first steps, and DFT finished it. No distortion of lower symmetry was looked for, except any that an order of spins or orbitals brings, so the crystal may be unstable against one.", "The hull is built from a list of measured and predicted phases of these elements, in the same method. Most of those were relaxed by a learned potential and then loosely by DFT, which in a few left the potential's cell as it was.", "In our tests the cohesive energies of 22 transition metals missed by 0.4 eV per atom on average, and a compound carries its elements' errors in proportion.", "The states at the Fermi level are averaged over about 0.1 eV.", "A label such as Y1 counts that element's sites, in the structure's order.", "The formation energy is relative to hcp Y (ferromagnetic in r²SCAN, unlike the real metal; the moments lower that metal by about 40 meV per Y atom), fcc Cu and α-Ga.", "Our list of phases has no other structure of this formula, so none was compared."], "values": {"formation_energy_eV_per_atom": -0.347, "energy_above_hull_meV_per_atom": 45, "cohesive_energy_eV_per_atom": 4.19, "band_gap_eV": 0.0, "states_at_fermi_level_per_eV_per_atom": 0.74, "unenhanced_sommerfeld_coefficient_mJ_per_K2_per_mol_of_atoms": 1.73, "density_g_per_cm3": 6.05, "volume_Å3_per_atom": 20.65, "magnetic_order": "none", "dimensions_of_bonding": 3, "is_polar": false, "nearest_neighbours_Å": {"Cu–Ga": 2.44, "Cu–Cu": 2.5, "Y–Cu": 2.93}, "neighbours": {"Y1": "7 Cu at 2.93 to 3.14 Å, 4 Ga (2 at 2.95, 1 at 2.99 and 1 at 3.14 Å) and 4 Y (1 at 3.50, 1 at 3.65 and 2 at 3.70 Å)", "Y2": "7 Cu at 2.96 to 3.08 Å and 6 Y at 3.57 to 3.72 Å", "Y3": "6 Cu (1 at 2.96, 2 at 2.97 and 3 at 3.07 Å), 2 Ga at 3.13 Å and 6 Y at 3.57 to 3.70 Å", "Cu1": "3 Ga (2 at 2.44 and 1 at 2.79 Å), 1 Cu at 2.55 Å and 6 Y (2 at 2.93, 3 at 3.07 and 1 at 3.14 Å)", "Cu2": "2 Cu at 2.50 and 2.51 Å (116° apart) and 7 Y at 2.96 to 3.08 Å", "Cu3": "1 Cu at 2.51 Å, 1 Ga at 2.53 Å (Cu–Cu–Ga 117°) and 7 Y at 2.96 to 3.11 Å", "Ga": "4 Cu (2 at 2.44, 1 at 2.53 and 1 at 2.79 Å) and 6 Y at 2.95 to 3.14 Å"}, "shortest_distances_of_other_pairs_Å": {"Ga–Ga": 3.72}, "lowest_mixture_of_other_formulas": [{"formula": "YCu2", "space_group": "Imma", "share_of_atoms": 0.429, "formation_energy_eV_per_atom": -0.244, "structure_is_from": "the Materials Project"}, {"formula": "YCu", "space_group": "Pnma", "share_of_atoms": 0.286, "formation_energy_eV_per_atom": -0.242, "structure_is_from": "the Materials Project"}, {"formula": "YGa", "space_group": "Cmcm", "share_of_atoms": 0.286, "formation_energy_eV_per_atom": -0.764, "structure_is_from": "the Materials Project"}], "energy_above_that_mixture_meV_per_atom": 45}, "structure": {"cell": {"a": 10.172, "b": 4.162, "c": 14.492, "beta": 109.51}, "sites": [["Y", "4i", 0.0409, 0, 0.3919], ["Y", "4i", 0.1039, 0, 0.921], ["Y", "4i", 0.2533, 0, 0.2328], ["Cu", "4i", 0.368, 0, 0.4574], ["Cu", "4i", 0.3983, 0, 0.9224], ["Cu", "4i", 0.4555, 0, 0.7668], ["Ga", "4i", 0.2527, 0, 0.6072]], "relaxed_in": "r²SCAN", "before_relaxation": {"source": "a calculated one from the Alexandria database", "space_group": "C2/m", "cell": {"a": 10.263, "b": 4.187, "c": 14.492, "beta": 109.61}, "sites": [["Y", "4i", 0.0377, 0, 0.3896], ["Y", "4i", 0.104, 0, 0.9211], ["Y", "4i", 0.2519, 0, 0.2322], ["Cu", "4i", 0.3683, 0, 0.4579], ["Cu", "4i", 0.396, 0, 0.9224], ["Cu", "4i", 0.4592, 0, 0.7676], ["Ga", "4i", 0.2539, 0, 0.6066]]}}, "notes_on_the_results": {"notes": ["No lower state came from starting with parallel or opposed spins."]}, "run_times": {"relaxation_and_ground_state": ["The learned potential PET-MAD, first guess at the structure, which DFT may not use (14 atoms): 10 s on 4 vCPUs (AMD EPYC).", "r²SCAN single point, 3 runs (14 atoms): from 34 s (120 k-points, light settings) to 78 s (36 k-points, spin-polarised) on 4 vCPUs (Intel Xeon), summing to 2.5 min.", "r²SCAN single point, 9 runs: from 12 s (14 atoms, 120 k-points, spin-polarised, light settings) to 2.0 min (28 atoms, 60 k-points, spin-polarised, light settings) on 16 vCPUs, summing to 5.4 min.", "r²SCAN relaxation (14 atoms, 144 k-points, 6 steps): 31 s on 16 vCPUs (Intel Xeon).", "r²SCAN single point with band energies (14 atoms, 144 k-points, bands at 253 k-points): 70 s on 16 vCPUs (Intel Xeon).", "Together these used 2.1 vCPU-hours."]}}